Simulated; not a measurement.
{"formula": "V5Cr4Ga", "space_group": "P4/mmm", "property": "electric field gradients and quadrupole couplings", "method": {"name": "r²SCAN", "program": "dft", "known_error": "In our tests on 74 crystals, none a known magnet or with a U, 83 quadrupole couplings lay typically 10% from the measured ones, but small ones can be far off, and in four salts with nearly degenerate d orbitals Fe's Mössbauer splittings were mostly 1.6 to 3 times too large."}, "notes": ["The gradients are for atoms at rest. Vzz is the tensor's principal value of largest size. A coupling is the size of eQVzz/h, for the isotope's tabulated quadrupole moment Q (Stone, IAEA, INDC(NDS)-0833, 2021). A site's number counts its element's sites in the structure's order.", "The gradients are those of the magnetic state, whose order, uneven filling of the orbitals or slight distortion can give a site a gradient or an asymmetry that the structure's symmetry forbids. Where it makes a site's atoms differ, the largest is given. An NQR line leaves out the hyperfine field of that order, which would split it.", "The remaining notes are on the crystal's structure and ground state.", "r²SCAN puts the magnetic metals Cr, Fe and Co too low in energy beside many of their compounds, so one that has been made can seem unstable, most of all where that element is among its competing phases.", "r²SCAN can give a metal moments that are too large, or that the real one lacks, and can choose the wrong order."], "values": {"sites": {"V1": {"Vzz_1e21_V_per_m2": -0.08, "asymmetry": 0.0, "isotope": "51V", "quadrupole_coupling_size_MHz": 0.096, "highest_NQR_line_MHz": 0.021}, "V2": {"Vzz_1e21_V_per_m2": 0.08, "asymmetry": 0.0, "isotope": "51V", "quadrupole_coupling_size_MHz": 0.095, "highest_NQR_line_MHz": 0.02}, "V3": {"Vzz_1e21_V_per_m2": 0.71, "asymmetry": 0.0, "isotope": "51V", "quadrupole_coupling_size_MHz": 0.897, "highest_NQR_line_MHz": 0.192}, "Cr1": {"Vzz_1e21_V_per_m2": -0.68, "asymmetry": 0.0, "isotope": "53Cr", "quadrupole_coupling_size_MHz": 2.45, "highest_NQR_line_MHz": 1.23}, "Cr2": {"Vzz_1e21_V_per_m2": 1.53, "asymmetry": 0.0, "isotope": "53Cr", "quadrupole_coupling_size_MHz": 5.54, "highest_NQR_line_MHz": 2.77}, "Ga": {"Vzz_1e21_V_per_m2": -4.01, "asymmetry": 0.0, "Vzz_axis": "along c (towards a neighbouring Cr)", "isotope": "69Ga", "quadrupole_coupling_size_MHz": 16.6, "highest_NQR_line_MHz": 8.3}}}, "structure": {"cell": {"a": 2.996, "c": 14.536}, "sites": [["V", "1a", 0, 0, 0], ["V", "2g", 0, 0, 0.1986], ["V", "2g", 0, 0, 0.3919], ["Cr", "2h", 0.5, 0.5, 0.1003], ["Cr", "2h", 0.5, 0.5, 0.3015], ["Ga", "1d", 0.5, 0.5, 0.5]], "relaxed_in": "r²SCAN", "starting_structure": "a calculated one from the Alexandria database"}, "ground_state": {"method": "r²SCAN", "program": "dft", "energy_above_hull_meV_per_atom": 70, "magnetic_order": "antiferromagnetic"}, "notes_on_the_results": {"notes": ["By Löwdin's projections, Ga's p orbital along the axis of Vzz holds 1.00 electrons, and the two across it 0.85 each on average. These counts move charge from anions to cations, so they compare only between sites with like neighbours, and to about 0.03 electron. In our tests an imbalance of under 0.2 electron followed the gradient poorly.", "At V1, V2, V3, Cr1 and Cr2, a coarser mesh of k-points may change the gradient by up to a quarter, or by 0.04 × 10²¹ V/m² where it is small."]}, "run_times": {"this_property": ["r²SCAN single point with electric field gradients, 2 runs (20 atoms, spin-polarised): 61 s (338 k-points) and 82 s (900 k-points) on 16 vCPUs (AMD EPYC).", "r²SCAN single point (20 atoms, 338 k-points, spin-polarised): 70 s on 16 vCPUs (AMD EPYC).", "Together these used 57 vCPU-minutes."]}}